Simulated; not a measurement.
{"reaction": "InH2(NEt2) → InH3 + EtN=CHMe", "what": "β-Hydride elimination from NEt2 in (diethylamido)dihydridoindium, in the gas", "ligands": {"NEt2": "diethylamido"}, "about": "Each species is calculated as one uncharged molecule in vacuum, in its lowest form found, whatever its form in a real solid, liquid or vapour. Molecules are chosen to fill series, and some have never been made.", "series": ["β-Hydride elimination from NEt2 in MH2(NEt2), in the gas", "β-Hydride elimination from X in InH2X, in the gas", "β-Hydride elimination from NEt2 in In(NEt2)Z2, in the gas"], "method": {"program": "Our DFT code, in Gaussian basis sets, with all electrons and scalar relativity (X2C).", "structures": "Shapes, conformers and spins were searched with the learned potential OrbMol-v2. The lowest few of each spin were then relaxed in PBE0-D3(BJ), which also gave the harmonic vibrations. That used x2c-TZVPPall on C and H, and the energies' basis on other atoms.", "energies": "Single points on those structures, each with a search for lower electronic states, in x2c-TZVPPall (quadruple zeta from K on) with added diffuse functions, and with no counterpoise correction. Open shells are unrestricted, and so is a singlet where that lowers it. Each species has the spin that is lowest in ωB97M-V, which is the main method. ωB97M(2) is a double hybrid.", "CCSD(T)": "On restricted Hartree–Fock orbitals, in x2c-TZVPPall, plus MP2's change on going to x2c-QZVPPall with added diffuse functions. Hf to Hg instead have cc-pwCVTZ-PP and cc-pwCVQZ-PP, with core potentials. The valence is correlated, with any shells just under it, and the rest is frozen. It isn't extrapolated to a complete basis.", "ωB97M-V in PySCF": "A repeat in a second code, PySCF, on the same structures, in def2-TZVPPD, which has core potentials beyond Kr and otherwise no relativity.", "thermal_terms": "An ideal gas at 1 bar, of rigid rotors with PBE0-D3(BJ)'s unscaled harmonic vibrations. The entropy of modes under about 100 cm⁻¹ is damped by Grimme's formula. Only one conformer counts, so entropies and free energies of floppy molecules are rough. All the methods share these terms, and the spin–orbit shift.", "charges_and_bond_orders": "Intrinsic charges and spin populations come from our DFT code's own form of intrinsic atomic orbitals, and bond orders are Wiberg–Mayer indices in similar orbitals.", "spin_orbit_coupling": "Its shift is that of self-consistent two-component PBE0, in a triple-zeta basis with spin–orbit core potentials on heavy atoms. A light degenerate radical has its first-order lowering instead, and a free F, Cl or Br atom has its hydride's shift plus that lowering (an atom's from our DFT code's built-in PBE atom)."}, "check_against_measurements": "This kind of step is unchecked, as the check had no such case. On 16 measured enthalpies of reductive elimination (of H2, CH4, SiH4 or a halogen, mostly from groups 13 and 14), ωB97M-V is off by a mean of 11 kJ/mol (3.7%), and passes the marks that were set beforehand.", "check_of_the_search": "Of 139 random reactions that were searched again, with 2.5 times the effort and other random starts, 0 of 263 species and 2 of 32 saddles came out over 4 kJ/mol lower. The largest fall in a barrier was 41 kJ/mol (13%). The reaction enthalpies moved by a mean of 0.1 kJ/mol (0.04%). That leaves out 1 whose repeat hadn't ended.", "products_less_reactants": {"enthalpy_at_298_K_kJ_per_mol": {"ωB97M-V": 87.2, "PBE0-D3(BJ)": 96.0, "r²SCAN-D4": 92.7, "ωB97M(2)": 94.0, "CCSD(T)": 94.7, "ωB97M-V in PySCF": 86.7}, "agreement": "The 6 values agree on its sign. They span 9 kJ/mol, or 11% of ωB97M-V's.", "its_parts_kJ_per_mol": {"ωB97M-V electronic energy": 107.5, "spin–orbit shift": -0.2, "PBE0-D3(BJ) zero-point energy": -23.2, "heating to 298 K": 3.1}, "PBE0-D3(BJ)_entropy_at_298_K_J_per_mol_K": 156, "ωB97M-V_Gibbs_energy_at_1_bar_kJ_per_mol": {"298 K": 41, "500 K": 8, "700 K": -24}, "D3(BJ)_dispersion's_part_of_PBE0's_value_kJ_per_mol": 13.0}, "barrier": {"path": "One step, in the reactant's spin, in which a hydrogen moves from the ligand's β carbon to the centre, through a four-membered ring. No other mechanism was searched, and one may be faster.", "search": "It's the lowest found in 24 tries with the learned potential OrbMol-v2, refined in PBE0-D3(BJ). Only the potential's own saddle, which lies close by, was followed downhill to both sides.", "check_against_measurements": "This reaction counts as unchecked, as the check had too few cases like it. A check on 9 measured activation energies (of β-hydride elimination from alkyls of B, Al and Ga, and of the decay of SiH4, Si2H6 and GeH4) missed its marks, as only 5 gave a saddle in PBE0. With ωB97M-V added for such saddles, 9 of the same cases give one, and ωB97M-V is off by a mean of 10 kJ/mol (6.3%), and most on Si2H6, whose saddle lies under its products. Its changes between like molecules are 83% off, and too few are clear for a verdict.", "from_the_separate_reactants_to_the_saddle_without_tunnelling": {"enthalpy_at_298_K_kJ_per_mol": {"ωB97M-V": 121.9, "PBE0-D3(BJ)": 119.6, "r²SCAN-D4": 107.6, "ωB97M(2)": 124.6, "CCSD(T)": 124.5, "ωB97M-V in PySCF": 122.0}, "agreement": "The 6 values agree on its sign. They span 17 kJ/mol, or 14% of ωB97M-V's.", "its_parts_kJ_per_mol": {"ωB97M-V electronic energy": 138.3, "spin–orbit shift": 0.1, "PBE0-D3(BJ) zero-point energy": -15.2, "heating to 298 K": -1.4}, "PBE0-D3(BJ)_entropy_at_298_K_J_per_mol_K": -11, "ωB97M-V_Gibbs_energy_at_1_bar_kJ_per_mol": {"298 K": 125, "500 K": 127, "700 K": 128}, "D3(BJ)_dispersion's_part_of_PBE0's_value_kJ_per_mol": -0.4}, "saddle_in_PBE0-D3(BJ)": {"imaginary_wavenumber_cm⁻¹": 777, "breaking": [{"bond": "C–H", "length_Å": 1.663, "order": 0.31}, {"bond": "In–N", "length_Å": 2.278, "order": 0.47}], "forming": [{"bond": "In–H", "length_Å": 1.896, "order": 0.51}], "moving_hydrogen's_intrinsic_charge_e": -0.15, "centre's_intrinsic_charge_e": 0.56, "atoms_Å": "In 0.000 0.000 0.000; H -1.608 0.501 0.247; H 0.848 -1.355 -0.588; C -0.692 0.693 3.581; C 0.140 1.574 2.678; N 1.052 0.779 1.865; C 1.774 1.483 0.992; C 3.068 0.919 0.494; H -0.049 0.075 4.210; H -1.330 0.028 2.995; H -1.335 1.294 4.226; H -0.521 2.194 2.052; H 0.729 2.271 3.288; H 1.741 2.577 1.043; H 0.989 1.548 -0.473; H 3.389 1.401 -0.428; H 3.823 1.094 1.267; H 2.998 -0.158 0.339"}}, "rates": {"method": "Transition-state theory for this one path, with no tunnelling or recrossing. It's capped where the step or its reverse would outrun the collisions of hard spheres 5 Å across. It's the forward rate alone, in the high-pressure limit, so a small molecule at a reactor's pressure can be far slower, and a surface far faster. The rates aren't checked against measurements, and an error of 10 kJ/mol changes one 8-fold at 300 °C. The methods share their entropies, whose error can be tenfold too, and isn't in the spread.", "200 °C": {"log10_of_the_rate_per_s": {"ωB97M-V": -1.0, "PBE0-D3(BJ)": -0.7, "r²SCAN-D4": 0.6, "ωB97M(2)": -1.3, "CCSD(T)": -1.2}, "spread_across_methods_in_powers_of_ten": 1.9, "in_ωB97M-V": {"set_by": "the saddle", "ΔH_kJ_per_mol": 122, "log10_of_the_prefactor_of_exp(−ΔH/RT)_per_s": 12.5}}, "300 °C": {"log10_of_the_rate_per_s": {"ωB97M-V": 1.5, "PBE0-D3(BJ)": 1.7, "r²SCAN-D4": 2.8, "ωB97M(2)": 1.3, "CCSD(T)": 1.3}, "spread_across_methods_in_powers_of_ten": 1.5, "in_ωB97M-V": {"set_by": "the saddle", "ΔH_kJ_per_mol": 122, "log10_of_the_prefactor_of_exp(−ΔH/RT)_per_s": 12.6}}, "400 °C": {"log10_of_the_rate_per_s": {"ωB97M-V": 3.3, "PBE0-D3(BJ)": 3.4, "r²SCAN-D4": 4.4, "ωB97M(2)": 3.0, "CCSD(T)": 3.0}, "spread_across_methods_in_powers_of_ten": 1.3, "in_ωB97M-V": {"set_by": "the saddle", "ΔH_kJ_per_mol": 122, "log10_of_the_prefactor_of_exp(−ΔH/RT)_per_s": 12.7}}}, "species": [{"species": "InH2(NEt2)", "name": "(diethylamido)dihydridoindium", "formula": "C4H12InN", "spin": "singlet", "starts_relaxed": {"by the learned potential": 32, "by DFT, until clearly higher": 3}, "in_PBE0-D3(BJ)": {"bonds_to_the_centre": [{"ligand": "H", "count": 1, "distances_Å": {"In–H": 1.709}, "bond_order": 0.93, "relaxed_force_constant_N_per_m": 198, "ligand's_intrinsic_charge_e": -0.17}, {"ligand": "H", "count": 1, "distances_Å": {"In–H": 1.719}, "bond_order": 0.93, "relaxed_force_constant_N_per_m": 191, "ligand's_intrinsic_charge_e": -0.17}, {"ligand": "NEt2", "count": 1, "distances_Å": {"In–N": 2.026}, "bond_order": 1.01, "relaxed_force_constant_N_per_m": 282, "ligand's_intrinsic_charge_e": -0.29}], "angles_degrees": {"H–In–H": [129], "H–In–N": [110, 121]}, "centre's_charge_e": {"intrinsic": 0.63, "Bader": 1.22}, "dipole_moment_D": 0.55, "highest_filled_level_eV": -5.97, "orbital_gap_eV": 4.77, "zero_point_energy_kJ_per_mol": 394.7, "entropy_at_298_K_J_per_mol_K": 404, "strongest_harmonic_infrared_bands_[cm⁻¹,km/mol]": [[582, 113], [1827, 166], [1852, 157], [2955, 80], [2966, 93]], "atoms_Å": "In 0.000 0.000 0.000; H -1.195 -0.808 0.917; H 0.489 -0.273 -1.625; C -0.222 1.554 2.903; C 0.950 2.091 2.114; N 1.073 1.526 0.792; C 2.121 2.141 0.005; C 3.537 1.794 0.449; H -0.130 0.478 3.073; H -1.166 1.732 2.382; H -0.278 2.042 3.877; H 0.850 3.185 2.027; H 1.866 1.924 2.699; H 2.000 3.235 0.026; H 2.001 1.840 -1.040; H 4.271 2.279 -0.198; H 3.734 2.118 1.472; H 3.698 0.714 0.399"}}, {"species": "InH3", "name": "indium trihydride", "formula": "H3In", "spin": "singlet", "starts_relaxed": {"by the learned potential": 16, "by DFT, until clearly higher": 3}, "in_PBE0-D3(BJ)": {"bonds_to_the_centre": [{"ligand": "H", "count": 3, "distances_Å": {"In–H": 1.725}, "bond_order": 0.94, "relaxed_force_constant_N_per_m": 189, "ligand's_intrinsic_charge_e": -0.18}], "angles_degrees": {"H–In–H": [120]}, "centre's_charge_e": {"intrinsic": 0.55, "Bader": 1.1}, "dipole_moment_D": 0.0, "highest_filled_level_eV": -8.17, "orbital_gap_eV": 6.27, "zero_point_energy_kJ_per_mol": 43.5, "entropy_at_298_K_J_per_mol_K": 229, "strongest_harmonic_infrared_bands_[cm⁻¹,km/mol]": [[603, 333], [622, 185], [1812, 604]], "atoms_Å": "In 0.000 0.000 0.000; H -1.164 -0.651 -1.095; H 1.631 -0.562 -0.040; H -0.467 1.212 1.135"}}, {"species": "EtN=CHMe", "name": "N-ethylethanimine", "formula": "C4H9N", "smiles": "CC=NCC", "spin": "singlet"}], "run_times": ["search over shapes, conformers and spins, with the learned potential OrbMol-v2, 3 runs (4 to 18 atoms): 14 to 137 s each on 4 vCPUs (AMD EPYC).", "PBE0-D3(BJ) relaxations and vibrations, in our DFT code (18 atoms): 242 s on 8 vCPUs (AMD EPYC).", "single points in four functionals, with PBE0's charges and bond orders, in our DFT code, 2 runs (18 atoms): 100 to 127 s each on 8 vCPUs (AMD EPYC).", "PBE0-D3(BJ) relaxations and vibrations, in our DFT code, 2 runs (4 to 14 atoms): 23 to 63 s each on 4 vCPUs (AMD EPYC).", "single points in four functionals, with PBE0's charges and bond orders, in our DFT code, 2 runs (4 to 14 atoms): 23 to 47 s each on 4 vCPUs (AMD EPYC).", "PBE0 single points without and with spin–orbit coupling, in our DFT code, 4 runs (4 to 18 atoms): 5 to 15 s each on 4 vCPUs (AMD EPYC).", "CCSD(T) in a triple-zeta basis, and MP2 in a quadruple-zeta one, in our DFT code, 3 runs (14 to 18 atoms): 19 to 244 s each on 16 vCPUs (AMD EPYC).", "CCSD(T) in a triple-zeta basis, and MP2 in a quadruple-zeta one, in our DFT code (4 atoms): 9 s on 4 vCPUs (AMD EPYC).", "search for the saddle point, with the learned potential OrbMol-v2 (18 atoms): 272 s on 4 vCPUs (AMD EPYC).", "PBE0-D3(BJ) saddle search and vibrations, in our DFT code (18 atoms): 112 s on 8 vCPUs (AMD EPYC)."]}